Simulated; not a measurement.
{"formula": "WPt8", "space_group": "I4/mmm", "property": "plasma frequency and Fermi velocity", "method": {"name": "r²SCAN", "program": "The DFT code and BoltzTraP2 26.3.1", "known_error": "In our tests on 28 metals, its plasma frequencies missed the measured ones by 13% in the median and were mostly too high, most of all in the magnets Fe and FeSn, at 1.7 and 2.6 times the measured."}, "notes": ["BoltzTraP2 interpolated the bands from 997 irreducible k-points. The sums over the Fermi surface are at 300 K, without spin–orbit coupling. The plasma frequency is Drude's, unscreened. All electrons are taken to have one mean free path λ, which isn't calculated. Correlations that make electrons heavier are left out."], "structure": {"cell": {"a": 8.383, "c": 3.912}, "sites": [["W", "2a", 0, 0, 0], ["Pt", "8h", 0.3392, 0.3392, 0], ["Pt", "8i", 0.3284, 0, 0]], "relaxed_in": "r²SCAN", "starting_structure": "a calculated one, made by putting other elements into a structure from the Materials Project or the Crystallography Open Database and relaxing it with the learned potential PET-OMat"}, "values": {"plasma_frequency_eV": 5.29, "rms_fermi_velocity_1e5_m_per_s": 4.39, "resistivity_times_mean_free_path_1e-16_ohm_m2": 8.8, "lowest_plasma_frequency_eV": 5.19, "highest_plasma_frequency_eV": 5.49, "resistivity_times_mean_free_path_along_best_axis_1e-16_ohm_m2": 8.12, "resistivity_times_mean_free_path_along_worst_axis_1e-16_ohm_m2": 9.19}, "ground_state": {"method": "r²SCAN", "program": "dft", "energy_above_hull_meV_per_atom": 0, "magnetic_order": "none"}, "notes_on_the_results": {"notes": ["The plasma frequency is 5.19 eV in the ab plane and 5.49 along c, with a root mean square of 5.29.", "The resistivity times λ is 9.19 × 10⁻¹⁶ Ω m² in the ab plane and 8.12 along c, with a harmonic mean of 8.80."]}, "run_times": {"this_property": ["r²SCAN single point with band energies (9 atoms, 320 k-points, bands at 78 k-points): 19 s on 4 vCPUs (AMD EPYC).", "r²SCAN single point with band energies, 6 runs (9 atoms, 320 k-points): from 10 s (bands at 320 k-points) to 22 s (bands at 997 k-points) on 16 vCPUs (AMD EPYC), summing to 78 s.", "BoltzTraP2, band interpolation and Boltzmann transport, 4 runs (9 atoms, 7 bands): from 6 s (78 irreducible k-points) to 14 s (997 irreducible k-points) on 4 vCPUs (Intel Xeon), summing to 35 s.", "Together these used 24 vCPU-minutes."]}}